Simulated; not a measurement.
{"material": "amorphous In₄₉Zn₂₂Sn₁₇W₁₂ oxide", "family": "amorphous oxide semiconductors", "design": {"base": "In", "second": "Zn", "second_percent": 22, "third": "Sn", "third_percent": 17, "fourth": "W", "fourth_percent": 12}, "nominal_atomic_percent": {"In": 18.46, "O": 62.34, "Sn": 6.4, "W": 4.52, "Zn": 8.29}, "method": "One cell of this glass, which learned potentials quenched from the melt and DFT then relaxed. One cell's values scatter about the glass's. Springs kept the hot anions from pairing. So fast a quench leaves more disorder than a real glass has, and the composition may really crystallise or unmix. VASP then calculated the cells in r²SCAN+rVV10 at one k-point, without spin. A cell counts as relaxed if no force is over 0.15 eV/Å. A learned potential proposes how the ions follow a strain or a field, and directions in which it slides are pinned. That can leave one cell's modulus a fifth too high. The moduli are Voigt's averages, an upper bound. Neighbours are counted within 1.32 times the cation's usual distance to its three nearest anions, and their means are over the cations. The mean bond length averages each kind of bond's median. The formation energy is from the elements' crystals and molecules, whose runs had their own cutoff and k-meshes, with no correction. The electrons' responses are plain r²SCAN's. ε∞ is from our DFT code, by perturbation theory on a 3×3×3 mesh, with the cells as VASP had relaxed them. The ions' part of κ is VASP's, with Born charges from a finite field at one k-point. The spectrum is VASP's, of independent electrons on a 3×3×3 mesh, with the empty bands raised by HSE06's shift. Tauc's line is fitted where α is 30,000 to 200,000 per cm, and no gap is given where it ends well below the cells' lowest transitions. The index is at 633 nm, from our DFT code's ε∞, with that spectrum's dispersion.", "check_against_measurements": {"summary": "Against measurements on dense films and bulk glasses of oxides and oxynitrides, this method's mean error, and its root-mean-square error in a change, were: density 1% low and 5% (45 cases); Young's modulus 18% low and 21% (29 cases); index 1% high and 3% (34 cases); dielectric constant κ 3% low and 37% (76 cases); Tauc gap 13% low and 23% (31 cases, and 1 with no value). Over amorphous materials of all sorts, they were 1% high and 2% for 50 bond lengths, and 1% high and 13% for 53 coordination numbers. No formation energy or thermal conductivity was compared. Those cases had ε∞ from VASP's finite field at one k-point, so the index and κ with our DFT code's ε∞ haven't been compared with measurements.", "properties": {"density": {"bar": "met", "least_change_taken_as_resolved": "12%"}, "Young's modulus": {"bar": "missed, with an error in a change of 21% (23% among films), against a bar of 11% and 64% for predicting no change", "least_change_taken_as_resolved": "26%"}, "refractive index": {"bar": "missed, with an error in a change of 4.1% among films, against a bar of 3.5% and 19% for predicting no change", "least_change_taken_as_resolved": "7%"}, "dielectric constant κ": {"bar": "missed, with an error in a change of 37% (45% among films), against a bar of 15% and 90% for predicting no change", "least_change_taken_as_resolved": "57%"}, "mean bond length": {"bar": "missed, with an error in a change of 2.7% among films, against a bar of 2% and 22% for predicting no change", "least_change_taken_as_resolved": "4%"}, "mean coordination number": {"bar": "missed, with an error in a change of 13% (15% among films), against a bar of 10% and 69% for predicting no change", "least_change_taken_as_resolved": "17%"}}}, "atoms_in_the_cell": {"In": 18, "O": 62, "Sn": 6, "W": 5, "Zn": 8}, "density_g_per_cm3": 6.648, "youngs_modulus_gpa": 92.256, "mean_coordination": 5.27, "mean_bond_length_angstrom": 2.069, "formation_energy_ev_per_atom": -1.817, "static_dielectric_constant": 15.302, "refractive_index": 2.124, "tauc_gap_ev": 2.915, "bulk_modulus_gpa": 92.573, "shear_modulus_gpa": 34.581, "electronic_dielectric_constant": 4.29, "hse06_gap_between_levels_at_gamma_ev": 2.665, "failures": [], "structure_from_the_learned_potential": {"cubic_cell_side_angstrom": 10.937, "positions_angstrom": {"In": [[7.486, 10.264, 2.636], [1.843, 5.136, 10.325], [8.384, 3.49, 7.053], [0.98, 6.687, 2.97], [6.865, 10.681, 6.312], [4.883, 8.071, 4.114], [5.614, 2.569, 1.297], [4.092, 9.804, 6.802], [6.678, 6.755, 6.777], [9.872, 6.431, 8.016], [3.457, 2.134, 5.986], [8.797, 3.086, 2.295], [7.48, 8.698, 9.965], [5.798, 1.821, 8.532], [4.484, 10.599, 0.056], [9.582, 1.074, 4.979], [10.54, 7.078, 0.009], [2.465, 2.073, 0.804]], "O": [[5.907, 8.814, 5.876], [1.195, 8.879, 2.769], [2.222, 5.683, 6.814], [5.548, 10.754, 7.926], [3.32, 9.571, 4.839], [2.994, 8.894, 10.765], [10.733, 10.146, 5.079], [5.07, 0.949, 5.157], [3.957, 4.024, 5.153], [6.249, 3.906, 9.242], [0.346, 9.59, 8.042], [9.695, 10.455, 2.372], [4.1, 0.926, 1.722], [7.996, 5.45, 8.323], [8.814, 9.958, 6.717], [1.103, 3.533, 8.735], [0.626, 6.437, 9.181], [5.939, 1.166, 10.501], [0.234, 9.306, 10.935], [5.381, 9.76, 2.909], [1.578, 5.129, 4.29], [0.215, 1.049, 9.377], [1.408, 2.978, 5.65], [7.275, 5.08, 5.663], [7.366, 3.638, 0.642], [9.586, 4.863, 10.507], [8.564, 2.9, 4.469], [7.744, 8.764, 1.22], [3.689, 5.89, 9.68], [8.662, 2.966, 9.144], [8.328, 10.68, 9.524], [1.024, 3.462, 0.356], [10.005, 4.819, 6.5], [10.849, 7.468, 4.848], [7.694, 0.317, 4.49], [5.548, 8.91, 10.662], [2.466, 1.134, 4.271], [3.893, 2.698, 8.014], [9.788, 1.631, 6.949], [4.706, 6.523, 5.858], [8.214, 5.144, 2.916], [2.513, 0.432, 7.002], [8.416, 8.582, 4.028], [1.339, 0.448, 1.551], [9.214, 7.779, 9.5], [8.788, 7.451, 6.52], [6.059, 7.562, 8.563], [7.323, 6.237, 0.106], [2.394, 3.174, 2.655], [9.591, 2.015, 0.688], [6.912, 2.04, 6.761], [1.367, 6.401, 0.969], [6.19, 6.792, 3.141], [3.108, 8.675, 8.198], [10.935, 1.748, 3.565], [2.772, 0.526, 9.984], [3.987, 3.319, 0.139], [7.319, 1.251, 1.873], [10.614, 4.228, 3.162], [9.918, 7.23, 1.989], [3.117, 6.902, 3.895], [5.841, 3.262, 3.24]], "Sn": [[9.83, 0.033, 8.216], [1.735, 9.733, 9.425], [4.056, 0.152, 3.601], [10.488, 2.885, 10.06], [7.902, 6.953, 2.067], [4.304, 7.752, 9.565]], "W": [[7.742, 4.711, 10.109], [3.186, 5.623, 5.329], [0.315, 9.977, 1.706], [1.073, 3.188, 3.813], [9.598, 8.629, 5.326]], "Zn": [[4.339, 4.13, 9.336], [8.003, 1.068, 10.931], [0.841, 4.269, 7.0], [2.065, 1.748, 8.521], [6.651, 2.168, 4.6], [6.369, 4.968, 3.874], [9.152, 4.891, 4.664], [1.616, 10.634, 5.37]]}}, "structure_relaxed_by_dft": {"cubic_cell_side_angstrom": 10.92, "positions_angstrom": {"In": [[7.466, 10.255, 2.63], [1.845, 5.116, 10.319], [8.355, 3.489, 7.024], [0.986, 6.67, 2.969], [6.853, 10.67, 6.313], [4.858, 8.067, 4.088], [5.612, 2.575, 1.289], [4.082, 9.773, 6.788], [6.656, 6.748, 6.754], [9.862, 6.447, 7.993], [3.46, 2.135, 5.989], [8.813, 3.087, 2.29], [7.458, 8.68, 9.945], [5.798, 1.801, 8.535], [4.481, 10.577, 0.076], [9.566, 1.069, 4.948], [10.538, 7.081, 0.007], [2.469, 2.082, 0.8]], "O": [[5.894, 8.814, 5.854], [1.192, 8.86, 2.774], [2.209, 5.68, 6.818], [5.528, 10.719, 7.935], [3.302, 9.573, 4.818], [2.972, 8.87, 10.753], [10.713, 10.126, 5.05], [5.059, 0.957, 5.139], [3.967, 4.025, 5.185], [6.259, 3.875, 9.208], [0.337, 9.559, 8.02], [9.668, 10.449, 2.372], [4.095, 0.942, 1.72], [7.99, 5.46, 8.326], [8.8, 9.919, 6.706], [1.116, 3.515, 8.73], [0.632, 6.419, 9.163], [5.932, 1.158, 10.503], [0.232, 9.294, 0.004], [5.356, 9.753, 2.879], [1.579, 5.105, 4.292], [0.215, 1.028, 9.364], [1.405, 2.963, 5.66], [7.247, 5.056, 5.669], [7.363, 3.632, 0.642], [9.581, 4.85, 10.508], [8.551, 2.899, 4.471], [7.734, 8.758, 1.214], [3.68, 5.879, 9.671], [8.66, 2.971, 9.114], [8.297, 10.667, 9.495], [1.014, 3.455, 0.37], [9.985, 4.821, 6.498], [10.827, 7.432, 4.853], [7.674, 0.311, 4.485], [5.534, 8.885, 10.659], [2.447, 1.164, 4.264], [3.904, 2.692, 8.006], [9.778, 1.618, 6.925], [4.687, 6.543, 5.84], [8.207, 5.138, 2.914], [2.514, 0.425, 6.993], [8.398, 8.55, 4.008], [1.362, 0.448, 1.553], [9.205, 7.783, 9.485], [8.75, 7.424, 6.498], [6.033, 7.544, 8.541], [7.313, 6.239, 0.11], [2.413, 3.184, 2.647], [9.59, 2.002, 0.685], [6.907, 2.01, 6.758], [1.38, 6.385, 0.972], [6.18, 6.787, 3.138], [3.091, 8.654, 8.183], [10.917, 1.737, 3.532], [2.779, 0.528, 9.97], [3.984, 3.338, 0.134], [7.314, 1.268, 1.892], [10.607, 4.212, 3.166], [9.912, 7.222, 1.986], [3.096, 6.895, 3.882], [5.797, 3.262, 3.233]], "Sn": [[9.809, 0.027, 8.195], [1.727, 9.729, 9.407], [4.038, 0.169, 3.59], [10.48, 2.872, 10.039], [7.897, 6.951, 2.073], [4.287, 7.741, 9.554]], "W": [[7.743, 4.71, 10.09], [3.173, 5.62, 5.331], [0.314, 9.971, 1.713], [1.094, 3.165, 3.815], [9.578, 8.611, 5.317]], "Zn": [[4.355, 4.137, 9.305], [7.999, 1.06, 0.006], [0.83, 4.253, 7.0], [2.079, 1.744, 8.51], [6.646, 2.164, 4.57], [6.363, 4.955, 3.866], [9.167, 4.896, 4.651], [1.598, 10.629, 5.361]]}}, "run_times": ["r²SCAN response to a field in our DFT code, 3 runs (98 to 99 atoms): 29 to 34 s each on one H100."]}